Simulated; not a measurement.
{"formula": "BiMn6O8(PO4)", "space_group": "F-43m", "property": "magnetic ground state among collinear orders", "method": {"name": "r²SCAN+U (U = 1.7 eV on Mn)", "program": "dft", "known_error": "On oxides and halides with a U in our tests, it told rightly whether a magnet has a net moment or is an antiferromagnet in 158 of 184, missed measured ordered moments by 0.3 μB on average, and gave an order to 10 of 11 that really have none. Its competing phases and elements may have used any of our builds. Put on one zero, their energies agreed within 0.13 meV per atom in nine of ten, but about one magnetic run in fifty ended in another state."}, "notes": ["The moments are spins alone, and a site's is that within a sphere whose radius is about 0.4 of its atom's shortest bond.", "A label such as O1 counts that element's sites, in the structure's order.", "The values with spin–orbit coupling rest on a further run, with no atom moved and the spins started along c. All the others leave it out.", "The polarisation is averaged over about 0.1 eV."], "caution": "Some of these results are doubtful; see the notes after them.", "values": {"magnetic_order": "ferromagnetic", "kind_of_order_is_decided_in_this_method": false, "net_moment_μB_per_formula_unit": 26.0, "magnetisation_T": 1.33, "site_moments_μB": {"Mn": 3.73, "O1": -0.06, "O2": 0.08, "O3": -0.06}, "spin_polarisation_at_fermi_level_percent": 100, "whole_band_gap_of_the_insulating_spin_eV": 3.47, "with_spin_orbit": {"sizes_of_spin_moments_μB": {"Mn": 3.73}, "net_spin_moment_μB_per_formula_unit": 25.99}, "without_it_on_the_same_k_points": {"sizes_of_spin_moments_μB": {"Mn": 3.73}, "net_spin_moment_μB_per_formula_unit": 26.0}, "list_of_orders": [{"order": "parallel spins", "energy_meV_per_magnetic_atom": 0}, {"order": "spins opposed in none of the Mn–Mn pairs at 3.38 Å and half at 3.48 Å", "energy_meV_per_magnetic_atom": 32}, {"order": "spins opposed in half of the Mn–Mn pairs at 3.38 Å and none at 3.48 Å", "energy_meV_per_magnetic_atom": 36}, {"order": "spins opposed in 1/3 of the Mn–Mn pairs at 3.38 Å and 1/3 at 3.48 Å", "energy_meV_per_magnetic_atom": 39}]}, "structure": {"cell": {"a": 9.706}, "sites": [["Bi", "4a", 0, 0, 0], ["Mn", "24g", 0.0034, 0.25, 0.25], ["P", "4b", 0.5, 0.5, 0.5], ["O", "16e", 0.1432, 0.1432, 0.1432], ["O", "16e", 0.4088, 0.4088, 0.4088], ["O", "16e", 0.8536, 0.8536, 0.8536]], "relaxed_in": "r²SCAN+U (U = 1.7 eV on Mn)", "starting_structure": "a calculated one from the Materials Project"}, "ground_state": {"method": "r²SCAN+U", "program": "dft", "energy_above_hull_meV_per_atom": 27}, "notes_on_the_results": {"notes": ["By their coarse meshes of k-points, the list's energies can be several meV off.", "This is the lowest state found from nine collinear starts. The list's distances and energies, per Mn, are from rougher runs with fewer k-points, on the structure relaxed from parallel spins. With the two compared states relaxed and with the full k-points, the best other state (spins opposed in 1/3 of the pairs at 3.38 Å and 1/3 at 3.48 Å) lies 10.3 meV per Mn higher. The gap depends on the magnetic order: on the k-points of the final runs in r²SCAN+U, an order with opposed spins at +10.3 meV per Mn has a gap of about 0.4 eV, where the given order has none. The list leaves out further states, from +45 up.", "The best other state, which lay at +39 meV per Mn in the rougher runs, has relaxed into a structure that differs from the ground state's by a strain of up to 1.4% and shifts of up to 0.12 Å. A start with parallel spins that is relaxed from there reaches no clearly lower form.", "The electrons with a U may settle in several states, and this is the lowest that a search found in this cell.", "It is a half-metal, with its gap in the minority spin.", "The crystal comes out as a metal with its U, which suits insulators: a U favours moments, and an order of charges or orbitals that would open a gap can be missed."]}}